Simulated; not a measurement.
{"material": "amorphous SiO₂/largely crystalline HfO₂ with an oxide layer of 50% Sc and 50% Ta, at 10.9×10¹⁴ cations/cm²", "family": "thinner and thicker dipole layers between amorphous silica and largely crystalline hafnia", "design": {"dopant": "Ta", "codopant": "Sc", "share": 50, "cations": 12}, "added_cations_1e14_per_cm2": {"Sc": 5.44, "Ta": 5.44}, "method": "Learned potentials made this structure. NEP89 quenched the two films, and PET-MAD relaxed them, and then, with every mass set to 25 u, melted the middle of the stack at 5000 K, held it at 3200 K for 4.5 ps, cooled it to 1400 K in 9 ps and then to 100 K, and relaxed it. r²SCAN at 500 eV (PAW, Γ point, dipole correction) then relaxed it for up to 12 steps, towards 0.12 eV/Å. Atoms tagged 0 stayed where the potentials put them, and those tagged 2 moved as one body. The undoped stacks' and crystalline oxides' values were calculated beforehand in the DFT code, with the same PAW files. A threshold shift is the vacuum step of a blank, which is the same stack with a layer of HfO₂, less this stack's. The blank's layer has as many cations as this one. What HSE06 adds to the blank is taken from a blank with eight. No cell was tested for whether bonds still join the silica to the hafnia.", "check_against_measurements": "At this dose the method failed its check. With La, Al and Y, mean shifts from the blank were 0.37 V off, where predicting no shift gives 0.29, though the three came out in the measured order. From the stack with no layer, which wasn't the check's zero, they were 0.20 V off. The measured values were interpolated or scaled from other doses, and the other elements and quantities are unchecked at this one. Measured with Sc alone, in other stacks: −0.05 V for a whole film of its oxide, with fixed charge taken out (Adachi et al., ECS Transactions 11(4), 157, 2007). Measured with Ta alone, in other stacks: about +0.1 V from a cap of unknown dose (Sato et al., VLSI Symposium 2008).", "limits": "There is no silicon channel, gate metal or fixed charge, and the layer was put at the interface by hand. The potentials have no explicit long-range electrostatics. PET-MAD's energies favour large dipoles more than r²SCAN's do, so it probably exaggerates differences between layers. The slab's free faces can set its gap. The melt's height is fixed by an assumed volume for each oxide, which the added thickness mostly repeats.", "note": "This is one small glass. Its step scatters from glass to glass by 0.6 to 1.2 V, depending on the layer, so only the mean of many is a prediction. A state's shares are as the DFT code divides it among the atoms, and another division would give other shares.", "zero_of_the_shifts": "The blank only adds HfO₂ to HfO₂, which should shift nothing, yet its vacuum step lies 0.41 ± 0.05 V from that of the stack with no layer, for an unknown cause. So the zero of these shifts is unsure by about that much, and those from the blank were mostly more negative than the measured ones. This layer's mean shift is negative from the blank and positive from the stack with no layer, so the calculation doesn't show which way it moves a threshold.", "threshold_shift_of_all_cells_V": {"mean": -0.111, "standard_error": 0.075, "cells": 128, "mean_from_the_stack_with_no_layer": 0.299}, "r2SCAN": {"vacuum_step_hafnia_less_silica_eV": -1.669, "slab_gap_eV": 4.107, "highest_filled_state_shares": {"O": 0.95, "Si": 0.0, "Hf": 0.05, "Sc": 0.01, "Ta": 0.0}, "lowest_empty_state_shares": {"O": 0.34, "Si": 0.0, "Hf": 0.07, "Sc": 0.15, "Ta": 0.44}, "threshold_shift_V": -0.278, "largest_force_left_eV_per_angstrom": 0.119, "dopants": {"Sc": {"effective_coordination_number": 4.72, "oxygen_bond_angstrom": 2.059, "share_of_its_oxygens_on_Si": 0.23, "share_of_its_oxygens_on_Hf": 0.43}, "Ta": {"effective_coordination_number": 4.44, "oxygen_bond_angstrom": 1.895, "share_of_its_oxygens_on_Si": 0.12, "share_of_its_oxygens_on_Hf": 0.42}}, "Si_O_Si_bridges": 44, "oxygens_on_one_Si": 8, "O_O_bonds": 0}, "structure_from_the_learned_potentials": {"cell_angstrom": [10.5, 10.5, 31.0], "elements": "O O O O O Si O Si O O O O Si O Si O Si O Si O O O O Si O Si Si Si O Si O O O Si O Si Si O Si Si O O Si O O Si O Si O O O O O O O Si Si O O O O Si O O O O O O Si O O Si O O O O Hf O Hf Hf Hf Hf O O O O O O O Hf O O O O O O Hf O Hf Hf O O O O O O Hf O O O O Hf O Hf O O O Hf O Hf O O O O Hf O O O O O Hf Hf Hf O O Hf Hf O O Hf O Hf Hf Hf Sc O O O O O O Ta O Sc Ta O O O O O O O Sc Sc O O O O Ta O O Sc O Ta Ta O Sc O O Ta", "tags": "111010001010100110011111111010010001111111010010001100111010000001000010112111222221212221211121221211112122112121212222221122122212111112112112111111111111111111111111111111111111", "positions_angstrom": [[4.278, 1.804, 10.523], [2.529, 7.778, 10.177], [6.073, 5.481, 11.975], [7.817, 4.798, 8.202], [8.555, 2.818, 11.01], [1.522, 1.25, 6.452], [5.402, 3.393, 7.945], [4.64, 0.647, 6.583], [6.352, 10.325, 13.234], [2.52, 8.545, 5.631], [4.269, 4.636, 9.988], [1.077, 5.396, 6.932], [4.482, 0.43, 9.675], [9.558, 6.74, 8.163], [8.636, 4.002, 7.046], [7.881, 0.071, 11.225], [2.612, 7.471, 11.794], [3.071, 0.876, 6.337], [10.462, 2.067, 8.805], [3.486, 8.653, 12.565], [1.567, 10.324, 12.789], [7.521, 6.636, 10.008], [3.932, 0.855, 13.047], [9.924, 3.778, 10.976], [1.061, 1.903, 14.296], [6.734, 0.83, 14.44], [3.026, 9.978, 13.374], [1.106, 8.886, 6.349], [8.526, 6.406, 12.52], [4.436, 5.568, 5.95], [0.708, 10.421, 5.889], [0.49, 2.975, 10.027], [4.964, 9.688, 5.949], [10.241, 6.297, 6.744], [1.336, 2.779, 5.846], [6.578, 9.767, 11.735], [4.54, 4.997, 11.517], [10.082, 1.165, 12.121], [3.682, 2.105, 12.003], [8.957, 1.22, 10.972], [3.54, 6.127, 11.99], [9.61, 5.137, 10.175], [2.011, 4.146, 6.478], [9.489, 0.945, 9.455], [1.316, 8.785, 7.975], [4.153, 4.334, 8.43], [2.093, 2.277, 11.956], [5.995, 3.208, 6.421], [0.04, 7.7, 5.966], [4.352, 5.691, 7.571], [0.004, 4.152, 12.397], [6.452, 7.572, 16.851], [7.597, 3.036, 6.315], [9.241, 5.176, 6.077], [3.038, 10.214, 9.528], [1.019, 1.36, 12.802], [7.268, 6.699, 11.614], [9.753, 3.099, 7.787], [6.665, 8.166, 11.895], [5.626, 4.54, 5.556], [3.855, 8.33, 7.87], [4.02, 8.399, 6.24], [4.667, 7.1, 5.504], [5.421, 1.825, 5.817], [1.115, 1.322, 7.996], [5.46, 10.027, 10.591], [2.792, 3.655, 7.831], [5.012, 0.698, 8.167], [2.661, 8.774, 8.893], [3.067, 4.83, 5.436], [4.424, 3.578, 12.404], [8.626, 5.834, 9.132], [2.898, 4.754, 17.744], [0.679, 0.538, 19.896], [2.226, 2.038, 25.562], [1.056, 3.781, 20.622], [3.924, 7.568, 21.522], [3.962, 6.331, 19.88], [7.476, 8.435, 25.135], [2.224, 5.849, 24.04], [0.476, 8.436, 25.138], [0.476, 3.185, 25.138], [7.476, 6.962, 23.747], [7.552, 9.222, 20.309], [0.475, 9.687, 23.553], [2.243, 8.831, 21.368], [0.476, 1.714, 23.748], [5.727, 7.29, 25.562], [0.476, 4.437, 23.555], [5.666, 4.925, 20.277], [9.224, 9.729, 25.509], [8.557, 0.766, 17.729], [4.057, 0.973, 19.911], [9.168, 6.339, 21.841], [9.225, 2.038, 25.561], [9.152, 0.822, 21.836], [3.976, 8.435, 25.139], [7.475, 1.713, 23.747], [5.762, 10.137, 20.381], [5.725, 5.849, 24.04], [7.594, 4.039, 19.951], [2.245, 1.352, 21.9], [5.826, 3.361, 21.627], [0.665, 6.502, 20.086], [2.225, 7.289, 25.564], [5.69, 6.114, 21.952], [5.724, 0.6, 24.037], [9.225, 7.288, 25.563], [5.672, 8.615, 21.841], [2.304, 6.259, 21.955], [3.973, 4.435, 23.556], [0.582, 7.661, 21.698], [7.475, 9.686, 23.552], [2.229, 5.093, 19.65], [3.974, 9.685, 23.554], [5.653, 0.906, 21.976], [2.223, 9.73, 25.512], [2.225, 0.6, 24.038], [0.476, 6.963, 23.748], [9.226, 0.6, 24.036], [5.725, 2.039, 25.562], [5.725, 4.481, 25.514], [5.552, 5.092, 18.171], [9.338, 3.418, 21.937], [7.475, 3.185, 25.138], [3.976, 1.713, 23.749], [7.192, 1.212, 19.958], [3.975, 6.962, 23.751], [7.473, 4.436, 23.554], [2.222, 4.48, 25.515], [7.638, 2.439, 21.578], [9.226, 5.85, 24.039], [7.375, 7.557, 21.457], [8.798, 8.392, 15.392], [1.631, 8.705, 18.536], [2.453, 10.093, 19.747], [4.078, 2.245, 21.516], [9.225, 4.478, 25.511], [4.24, 8.813, 19.8], [9.116, 10.423, 19.722], [5.726, 9.731, 25.511], [0.345, 2.028, 21.343], [7.85, 2.562, 18.418], [3.976, 3.185, 25.139], [9.682, 4.739, 20.47], [0.69, 2.872, 16.8], [9.921, 8.807, 20.701], [7.307, 5.552, 14.85], [3.744, 7.712, 17.002], [9.437, 2.316, 19.666], [2.91, 9.746, 14.99], [10.18, 4.408, 16.712], [0.533, 10.314, 16.251], [5.189, 7.384, 18.372], [9.22, 10.007, 16.386], [9.324, 8.993, 18.059], [3.785, 3.809, 20.249], [6.741, 6.736, 19.791], [8.488, 3.619, 16.891], [4.777, 4.545, 15.357], [0.958, 7.51, 16.435], [5.792, 10.055, 18.255], [1.758, 1.48, 16.015], [0.043, 7.349, 18.256], [8.19, 0.484, 15.081], [5.777, 2.448, 17.793], [8.966, 6.208, 17.381], [6.635, 2.385, 14.076], [4.438, 4.001, 17.06], [5.624, 0.464, 15.623], [1.214, 7.163, 12.483], [6.156, 4.241, 13.95], [3.046, 0.016, 17.575], [2.3, 8.745, 16.643], [4.851, 0.791, 17.263], [3.595, 2.278, 16.584], [10.334, 5.926, 13.167], [10.322, 5.305, 15.107], [0.4, 5.069, 18.362], [7.88, 6.858, 16.022]]}, "structure_after_r2SCAN": {"cell_angstrom": [10.5, 10.5, 31.0], "elements": "O O O O O Si O Si O O O O Si O Si O Si O Si O O O O Si O Si Si Si O Si O O O Si O Si Si O Si Si O O Si O O Si O Si O O O O O O O Si Si O O O O Si O O O O O O Si O O Si O O O O Hf O Hf Hf Hf Hf O O O O O O O Hf O O O O O O Hf O Hf Hf O O O O O O Hf O O O O Hf O Hf O O O Hf O Hf O O O O Hf O O O O O Hf Hf Hf O O Hf Hf O O Hf O Hf Hf Hf Sc O O O O O O Ta O Sc Ta O O O O O O O Sc Sc O O O O Ta O O Sc O Ta Ta O Sc O O Ta", "tags": "111010001010100110011111111010010001111111010010001100111010000001000010112111222221212221211121221211112122112121212222221122122212111112112112111111111111111111111111111111111111", "positions_angstrom": [[4.26, 1.826, 10.502], [2.528, 7.784, 10.176], [6.034, 5.497, 11.948], [7.817, 4.798, 8.202], [8.504, 2.817, 10.95], [1.522, 1.25, 6.452], [5.402, 3.393, 7.945], [4.64, 0.647, 6.583], [6.308, 10.349, 13.206], [2.52, 8.545, 5.631], [4.24, 4.645, 9.983], [1.077, 5.396, 6.932], [4.454, 0.445, 9.663], [9.558, 6.74, 8.163], [8.636, 4.002, 7.046], [7.834, 0.068, 11.181], [2.586, 7.483, 11.789], [3.071, 0.876, 6.337], [10.462, 2.067, 8.805], [3.443, 8.662, 12.576], [1.528, 10.341, 12.672], [7.512, 6.638, 9.997], [3.883, 0.879, 13.015], [9.878, 3.767, 10.965], [1.022, 1.895, 14.23], [6.634, 0.888, 14.399], [2.96, 10.013, 13.326], [1.106, 8.886, 6.349], [8.477, 6.411, 12.512], [4.436, 5.568, 5.95], [0.708, 10.421, 5.889], [0.465, 2.979, 10.03], [4.964, 9.688, 5.949], [10.241, 6.297, 6.744], [1.336, 2.779, 5.846], [6.536, 9.774, 11.715], [4.502, 5.013, 11.504], [10.019, 1.178, 12.092], [3.639, 2.128, 11.972], [8.908, 1.218, 10.93], [3.514, 6.142, 11.988], [9.602, 5.148, 10.187], [2.011, 4.146, 6.478], [9.483, 0.938, 9.433], [1.316, 8.785, 7.975], [4.153, 4.334, 8.43], [2.053, 2.294, 11.901], [5.995, 3.208, 6.421], [0.04, 7.7, 5.966], [4.352, 5.691, 7.571], [-0.074, 4.121, 12.405], [6.346, 7.672, 16.815], [7.597, 3.036, 6.315], [9.241, 5.176, 6.077], [3.013, 10.228, 9.51], [0.972, 1.374, 12.732], [7.229, 6.707, 11.596], [9.753, 3.099, 7.787], [6.624, 8.173, 11.878], [5.626, 4.54, 5.556], [3.855, 8.33, 7.87], [4.02, 8.399, 6.24], [4.667, 7.1, 5.504], [5.421, 1.825, 5.817], [1.115, 1.322, 7.996], [5.406, 10.029, 10.588], [2.792, 3.655, 7.831], [5.012, 0.698, 8.167], [2.661, 8.774, 8.893], [3.067, 4.83, 5.436], [4.37, 3.601, 12.391], [8.626, 5.834, 9.132], [2.735, 4.838, 17.69], [0.516, 0.591, 19.865], [2.051, 2.133, 25.508], [0.89, 3.881, 20.598], [3.76, 7.653, 21.454], [3.795, 6.408, 19.82], [7.301, 8.53, 25.081], [2.049, 5.944, 23.986], [0.3, 8.532, 25.084], [0.301, 3.28, 25.083], [7.301, 7.057, 23.693], [7.377, 9.303, 20.252], [0.3, 9.782, 23.499], [2.073, 8.908, 21.286], [0.301, 1.809, 23.694], [5.552, 7.385, 25.507], [0.301, 4.532, 23.501], [5.487, 4.999, 20.225], [9.048, 9.824, 25.455], [8.427, 0.828, 17.722], [3.879, 1.051, 19.866], [8.997, 6.41, 21.781], [9.05, 2.133, 25.507], [8.978, 0.927, 21.783], [3.801, 8.53, 25.084], [7.3, 1.808, 23.693], [5.598, 10.229, 20.329], [5.55, 5.944, 23.985], [7.415, 4.112, 19.904], [2.068, 1.457, 21.861], [5.637, 3.453, 21.588], [0.513, 6.605, 20.003], [2.05, 7.384, 25.51], [5.52, 6.2, 21.894], [5.549, 0.695, 23.983], [9.05, 7.383, 25.509], [5.501, 8.707, 21.785], [2.138, 6.353, 21.904], [3.798, 4.53, 23.502], [0.416, 7.733, 21.641], [7.3, 9.781, 23.498], [2.061, 5.166, 19.594], [3.798, 9.78, 23.5], [5.478, 0.999, 21.925], [2.048, 9.825, 25.458], [2.05, 0.695, 23.984], [0.301, 7.058, 23.694], [9.05, 0.696, 23.982], [5.55, 2.134, 25.508], [5.55, 4.576, 25.46], [5.391, 5.178, 18.117], [9.157, 3.509, 21.883], [7.3, 3.28, 25.084], [3.8, 1.808, 23.694], [7.046, 1.306, 19.934], [3.8, 7.057, 23.697], [7.298, 4.531, 23.5], [2.047, 4.575, 25.46], [7.447, 2.538, 21.557], [9.051, 5.944, 23.985], [7.207, 7.641, 21.398], [8.697, 8.464, 15.355], [1.473, 8.77, 18.454], [2.291, 10.157, 19.659], [3.896, 2.325, 21.465], [9.05, 4.574, 25.457], [4.087, 8.892, 19.731], [8.953, 10.488, 19.694], [5.551, 9.826, 25.457], [0.173, 2.119, 21.283], [7.698, 2.629, 18.386], [3.8, 3.28, 25.085], [9.501, 4.8, 20.4], [0.522, 2.894, 16.732], [9.725, 8.885, 20.706], [7.153, 5.634, 14.802], [3.621, 7.789, 16.937], [9.314, 2.443, 19.595], [2.782, 9.818, 14.94], [10.023, 4.43, 16.667], [0.413, 10.34, 16.221], [5.052, 7.446, 18.308], [9.094, 10.072, 16.373], [9.181, 9.042, 18.035], [3.614, 3.883, 20.188], [6.569, 6.82, 19.743], [8.323, 3.66, 16.834], [4.634, 4.602, 15.309], [0.85, 7.525, 16.365], [5.655, 10.182, 18.211], [1.632, 1.506, 15.976], [-0.101, 7.394, 18.171], [8.075, 0.554, 15.073], [5.616, 2.538, 17.74], [8.821, 6.261, 17.311], [6.555, 2.437, 14.013], [4.277, 4.079, 17.013], [5.492, 0.554, 15.556], [1.182, 7.159, 12.458], [6.038, 4.286, 13.93], [2.903, 0.083, 17.516], [2.16, 8.793, 16.57], [4.706, 0.877, 17.193], [3.437, 2.356, 16.549], [10.288, 5.923, 13.129], [10.178, 5.328, 15.066], [0.232, 5.097, 18.32], [7.748, 6.94, 15.958]]}, "run_times": ["melt and quench of 2 cells with the learned potential PET-MAD, 64 runs (180 atoms): 2,666 to 7,675 s each on 4 vCPUs (AMD EPYC, Intel Xeon).", "r²SCAN relaxation, 128 runs (180 atoms): 144 to 955 s each on 16 vCPUs (AMD EPYC, Intel Xeon).", "HSE06 single point, 4 runs (180 atoms): 532 to 933 s each on 16 vCPUs (AMD EPYC)."]}